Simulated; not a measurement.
{"formula": "MnFe8", "space_group": "I4/mmm", "property": "magnetic ground state among collinear orders", "method": {"name": "r²SCAN", "program": "dft", "known_error": "On metals of V to Ni other than oxides and halides in our tests, it told rightly whether a magnet has a net moment or is an antiferromagnet in 82 of 96, made strong magnets' net moments 14% too large on average, and gave moments to 13 of 22 that have no magnetic order. Its competing phases and elements may have used one too. Put on one zero, their energies agreed within 0.13 meV per atom in nine of ten, but about one magnetic run in fifty ended in another state."}, "notes": ["The moments are spins alone, and a site's is that within a sphere whose radius is about 0.4 of its atom's shortest bond.", "A label such as Fe1 counts that element's sites, in the structure's order.", "Moments that are too large can reverse the polarisation's sign, as they do in iron.", "r²SCAN puts the magnetic metals Cr, Fe and Co too low in energy beside many of their compounds, so one that has been made can seem unstable, most of all where that element is among its competing phases.", "In our tests r²SCAN made most magnetic metals' net moments too large, a few by over half. A weak moment can be several times too large, and even a large one may not be real."], "caution": "Some of these results are doubtful; see the notes after them.", "structure": {"cell": {"a": 8.434, "c": 3.007}, "sites": [["Mn", "2a", 0, 0, 0], ["Fe", "8h", 0.3297, 0.3297, 0], ["Fe", "8i", 0.3335, 0, 0]], "relaxed_in": "r²SCAN", "starting_structure": "a calculated one from the Alexandria database"}, "values": {"magnetic_order": "ferrimagnetic", "kind_of_order_is_decided_in_this_method": true, "net_moment_μB_per_formula_unit": 16.9, "magnetisation_T": 1.84, "site_moments_μB": {"Mn": -3.56, "Fe1": 2.68, "Fe2": 2.72}, "spin_polarisation_at_fermi_level_percent": -54, "list_of_orders": [{"order": "the ground state's order (spins opposed in none of the Fe1–Fe1 pairs at 2.43 Å, none of the Fe1–Fe2 pairs at 2.50 Å and all of the Fe1–Mn pairs at 2.55 Å)", "energy_meV_per_magnetic_atom": -4.1}, {"order": "parallel spins", "energy_meV_per_magnetic_atom": 0}, {"order": "spins opposed in half of the Fe1–Fe1 pairs at 2.43 Å, none of the Fe1–Fe2 pairs at 2.50 Å and none of the Fe1–Mn pairs at 2.55 Å", "energy_meV_per_magnetic_atom": 81}, {"order": "spins opposed in all of the Fe1–Fe1 pairs at 2.43 Å, none of the Fe1–Fe2 pairs at 2.50 Å and none of the Fe1–Mn pairs at 2.55 Å", "energy_meV_per_magnetic_atom": 171}]}, "ground_state": {"method": "r²SCAN", "program": "dft", "energy_above_hull_meV_per_atom": 47}, "notes_on_the_results": {"notes": ["By their coarse meshes of k-points, the list's energies can be several meV off.", "The polarisation is averaged over about 0.1 eV, and is negative since it favours the minority spin.", "The crystal's relaxation moved far from the starting structure.", "Spins are parallel out to 2.49 Å, and opposed in all of the Fe1–Mn pairs at 2.53 Å and in none of the Fe1–Fe2 pairs at 2.78 Å.", "This is the lowest state found from 61 collinear starts. The list's distances and energies, per Mn or Fe atom, are from rougher runs with fewer k-points, on the structure relaxed from parallel spins. With the two compared states relaxed and with the full k-points, this state lies 13.9 meV per Mn or Fe atom below parallel spins. The list leaves out further states, from +99 up."]}}